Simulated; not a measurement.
{"formula": "Cd4BeTe5", "space_group": "I-4", "property": "Seebeck coefficient against doping and temperature", "of": {"carriers": "holes"}, "method": {"name": "Boltzmann equation at a constant relaxation time, on r²SCAN's bands with spin–orbit coupling and without rVV10", "program": "The DFT code and BoltzTraP2 26.3.1"}, "notes": ["BoltzTraP2 interpolated the bands from 144 k-points that symmetry leaves distinct, and misses further points near the edges by about 1 meV.", "Each mass is that of one parabolic band with as many holes and the same conductivity or Seebeck coefficient.", "The values without an axis are for grains of all orientations side by side.", "While one sign of carrier conducts, the coefficient depends on how the relaxation time changes with energy, and not on its length. The second set of values has scattering in proportion to the density of states, which in doped crystals missed measurements by more, nearly always falling short, and sometimes had the wrong sign.", "The highest power factor is sought among the dopings of 10¹⁷ to 10²¹ per cm³ that give the coefficient the carriers' own sign, and leave the Fermi level within 0.5 eV of the gap.", "Doping only moves the Fermi level in the static crystal's bands, which is crude at 10²¹ per cm³. Phonon drag and polarons are left out, and whether the crystal can be so doped or so heated isn't calculated.", "The remaining notes are on the crystal's structure and ground state.", "The gap in r²SCAN+rVV10 is typically 20 to 30% too narrow, by our tests.", "With spin–orbit coupling a gap in r²SCAN+rVV10 is usually too narrow, so it needn't be nearer the real one than the gap without."], "caution": "Some of these results are doubtful; see the notes after them.", "structure": {"cell": {"a": 9.977, "c": 6.362}, "sites": [["Cd", "8g", 0.1027, 0.2914, 0.4993], ["Be", "2a", 0, 0, 0], ["Te", "2c", 0, 0.5, 0.25], ["Te", "8g", 0.0872, 0.817, 0.7801]], "relaxed_in": "r²SCAN+rVV10", "starting_structure": "a calculated one, made by putting other elements into a structure from the Materials Project or the Crystallography Open Database and relaxing it with the learned potential PET-OMat"}, "values": {"net_doping_per_cm3": [1e+18, 1e+19, 1e+20, 1e+21], "seebeck_coefficient_microvolt_per_K": {"300 K": [470, 276, 110, 33], "600 K": [566, 370, 185, 62], "900 K": [625, 428, 237, 87]}, "seebeck_coefficient_with_scattering_by_density_of_states_microvolt_per_K": {"300 K": [401, 215, 69, 10], "600 K": [502, 307, 128, 19], "900 K": [556, 361, 173, 32]}, "seebeck_coefficient_by_axis_microvolt_per_K": {"a": {"300 K": [470, 276, 110, 33], "600 K": [566, 370, 185, 62], "900 K": [625, 428, 237, 86]}, "c": {"300 K": [470, 276, 109, 32], "600 K": [566, 369, 184, 62], "900 K": [624, 427, 236, 88]}}, "conductivity_over_relaxation_time_1e18_per_ohm_m_s": {"300 K": [0.051, 0.51, 4.8, 36], "600 K": [0.047, 0.47, 4.5, 35], "900 K": [0.043, 0.43, 4.2, 33]}, "conductivity_over_relaxation_time_by_axis_1e18_per_ohm_m_s": {"a": {"300 K": [0.051, 0.51, 4.9, 37], "600 K": [0.048, 0.47, 4.6, 36], "900 K": [0.044, 0.44, 4.2, 34]}, "c": {"300 K": [0.05, 0.5, 4.8, 35], "600 K": [0.046, 0.46, 4.5, 34], "900 K": [0.043, 0.43, 4.1, 33]}}, "undoped_seebeck_coefficient_microvolt_per_K": {"900 K": -474}, "undoped_seebeck_coefficient_with_scattering_by_density_of_states_microvolt_per_K": {"900 K": -761}, "undoped_seebeck_coefficient_by_axis_microvolt_per_K": {"a": {"900 K": -468}, "c": {"900 K": -484}}, "undoped_conductivity_over_relaxation_time_1e18_per_ohm_m_s": {"900 K": 0.00087}, "undoped_conductivity_over_relaxation_time_by_axis_1e18_per_ohm_m_s": {"a": {"900 K": 0.00087}, "c": {"900 K": 0.00088}}, "undoped_carriers_of_each_sign_per_cm3": {"900 K": 3900000000000000.0}, "fermi_level_below_the_valence_band_top_eV": {"300 K": [-0.07, -0.01, 0.09, 0.35], "600 K": [-0.2, -0.08, 0.06, 0.34], "900 K": [-0.36, -0.18, 0.01, 0.32]}, "conductivity_mass_in_electron_masses": {"300 K": [0.55, 0.56, 0.58, 0.77], "600 K": [0.6, 0.6, 0.62, 0.79], "900 K": [0.65, 0.65, 0.67, 0.84]}, "seebeck_mass_in_electron_masses": {"300 K": [0.83, 0.84, 0.87, 1.1], "600 K": [0.88, 0.88, 0.91, 1.1], "900 K": [0.92, 0.93, 0.94, 1.0]}, "highest_power_factor_over_relaxation_time_1e10_W_per_m_K2_s": {"300 K": 5.9, "600 K": 17, "900 K": 29}, "doping_at_that_power_factor_per_cm3": {"300 K": 7e+19, "600 K": 2e+20, "900 K": 4e+20}, "seebeck_coefficient_at_that_power_factor_microvolt_per_K": {"300 K": 128, "600 K": 129, "900 K": 141}, "gap_of_these_bands_eV": 1.37}, "ground_state": {"method": "r²SCAN+rVV10", "program": "dft", "energy_above_hull_meV_per_atom": 11, "magnetic_order": "none"}, "notes_on_the_results": {"notes": ["The bands have a gap of 1.37 eV, against a gap of 1.63 eV without spin–orbit coupling.", "Within 0.3 eV of their top, the valence bands have maxima at Γ (one valley) and at Γ (one valley, 0.01 eV lower).", "The undoped values hang on the gap, and the coefficient above all on the assumption that electrons and holes have the same relaxation time. At 900 K they hold only for a perfect crystal, since a real one's defects can outnumber so few carriers. At 300 and 600 K the gap is too wide for the sums to give them."], "on_the_method": {"known_error": "In our only tests with gaps over 1 eV in r²SCAN, on three oxides and TiCoSb, whose gaps reach 2.2 eV, it fell short of all 14 measured coefficients, typically by a third."}}, "run_times": {"this_property": ["r²SCAN single point, 2 runs (10 atoms): 14 s (32 k-points) and 29 s (160 k-points) on 4 vCPUs (Intel Xeon).", "r²SCAN single point with band energies, 2 runs (10 atoms, 32 k-points): 9 s (bands at 3 k-points) and 16 s (bands at 45 k-points) on 4 vCPUs (Intel Xeon 6975P-C).", "r²SCAN+SOC single point with band energies, 2 runs (10 atoms, 32 k-points): 63 s (bands at 15 k-points) and 2.5 min (bands at 28 k-points) on 4 vCPUs (Intel Xeon).", "r²SCAN+SOC single point with band energies (10 atoms, 32 k-points, bands at 67 k-points): 54 s on 16 vCPUs (Intel Xeon).", "r²SCAN+SOC single point with band energies (10 atoms, 32 k-points, bands at 58 k-points): 4 s on one H100 GPU.", "BoltzTraP2, band interpolation and Boltzmann transport (10 atoms, 12 bands, 144 irreducible k-points): 9 s on 4 vCPUs (Intel Xeon).", "BoltzTraP2, band interpolation and search for valleys (10 atoms, 12 bands, 144 irreducible k-points): 5 s on 4 vCPUs (Intel Xeon).", "Together these used 34 vCPU-minutes and 4 s of an H100."]}}